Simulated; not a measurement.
{"formula": "ScAl3N4", "space_group": "Cm", "property": "band gap's change with temperature", "method": {"name": "the non-adiabatic theory of Allen, Heine and Cardona, with r²SCAN's electrons and harmonic phonons from displaced atoms in a supercell, and a learned potential's thermal expansion", "program": "VASP 6.6.1, with our DFT code for the Born charges, the electronic permittivity and the expansion's effect on the gap; UPET 0.3.1 for the learned potentials; phonopy 4.13.0 to test the phonons; and our own scripts for the force constants, the longest polar waves, Fröhlich's estimate and the expansion", "known_error": "In our tests on tetrahedral group IV, III–V and II–VI semiconductors, 12 slopes near 300 K were typically 12% off measurement, mostly too gentle, and 15 zero-point shifts 40% off (most against the values in Miglio et al., arXiv:2011.12765), mostly too large in size, but other crystals may err far more: in LiH the method missed nearly all of the gap's measured fall from 0 to 300 K."}, "notes": ["Each shift, and each change of the cell, is from the static crystal, whose atoms are at rest. A band edge's shift is positive upward in energy. The edges' wave vectors are the ground state's, and a real or warm crystal may order its valleys otherwise. Excitons, spin–orbit coupling and the phonons' anharmonicity are left out.", "The thermal expansion is by the quasi-harmonic approximation to first order, in the learned potential PET-OMAD, on a structure that the potential relaxed and DFT didn't. Its strains are put on the cell that is given, and DFT gives their effect on the gap.", "Such potentials' expansions are typically 10 to 20% off measurement, and sometimes far more, and they often err on which axis expands more.", "The phonons were calculated in one supercell, of 64 atoms and with one wave vector for its electrons, and interpolated to a mesh of 22×22×16, with a correction for longer polar waves.", "A broadening of the levels by 20 meV leaves the polar phonons' part of the slope unsure by about 20%, and usually too steep.", "The interpolation has the atoms' dipoles but not their quadrupoles, which overstates the piezoelectric coupling to sound, and can steepen the gap's fall by a few hundredths of a meV/K.", "Fröhlich's binding, αħω, is what the field of the polar phonons alone would give a carrier at its band edge, and is only for comparison. Its mass is the square of the mean of √m over directions and over the edge's bands, a polar phonon's energy from the edge.", "A band edge's k is in the reciprocal vectors of the cell that is given.", "The gap at 300 K is the ground state's gap plus the shift, so it has that gap's error.", "The remaining notes are on the crystal's structure and ground state.", "The gap in r²SCAN is typically 20 to 30% too narrow, by our tests."], "caution": "Some of these results are doubtful; see the notes after them.", "structure": {"cell": {"a": 11.564, "b": 3.205, "c": 5.596, "beta": 118.94}, "sites": [["Sc", "2a", 0, 0, 0], ["Al", "2a", 0.2402, 0, 0.8994], ["Al", "2a", 0.4946, 0, 0.4882], ["Al", "2a", 0.7479, 0, 0.4151], ["N", "2a", 0.052, 0, 0.6956], ["N", "2a", 0.3007, 0, 0.2941], ["N", "2a", 0.5628, 0, 0.2479], ["N", "2a", 0.7946, 0, 0.7943]], "relaxed_in": "r²SCAN", "starting_structure": "an ordered model of a disordered alloy, made by putting other elements into a structure from the Materials Project or the Crystallography Open Database and relaxing it with the learned potential PET-OMat"}, "values": {"slope_at_300_K_meV_per_K": -0.75, "zero_point_shift_meV": -501, "shift_at_300_K_meV": -620, "change_from_0_to_300_K_meV": -119, "band_gap_at_300_K_in_r²SCAN_eV": 3.64, "by_vibrations_at_a_fixed_lattice": {"slope_at_300_K_meV_per_K": -0.7, "zero_point_shift_meV": -456, "shift_at_300_K_meV": -570}, "by_thermal_expansion": {"slope_at_300_K_meV_per_K": -0.05, "zero_point_shift_meV": -45, "shift_at_300_K_meV": -50}, "valence_edge_at_a_fixed_lattice": {"at": "a point near k = (0, 0.46, 0.5)", "slope_at_300_K_meV_per_K": 0.34, "zero_point_shift_meV": 267, "shift_at_300_K_meV": 325}, "conduction_edge_at_a_fixed_lattice": {"at": "Γ", "slope_at_300_K_meV_per_K": -0.36, "zero_point_shift_meV": -189, "shift_at_300_K_meV": -245}, "frohlich_coupling": {"hole": 2.6, "electron": 0.69}, "frohlich_binding_meV": {"hole": 273, "electron": 71}, "frohlich_mass_m_e": {"hole": 4.9, "electron": 0.34}, "mean_electronic_permittivity": 4.8, "mean_static_permittivity": 9.6, "mean_polar_phonon_meV": 104, "mean_phonon_meV": 60, "rms_displacement_along_one_axis_pm": {"N": {"0 K": 5.0, "300 K": 6.5}, "Al": {"0 K": 4.3, "300 K": 6.1}, "Sc": {"0 K": 3.9, "300 K": 6.2}}, "volume_change_in_a_learned_potential_percent": {"0 K": 0.83, "300 K": 0.95}, "axes_change_at_300_K_in_a_learned_potential_percent": {"a": 0.45, "b": 0.27, "c": 0.28}}, "measured": ["Measured on Al0.75Sc0.25N (wurtzite, P63mc): static permittivity 12.5 (film, along c, impedance spectroscopy).", "Measured on Sc0.25Al0.75N (alloy, wurtzite, P63mc): static permittivity 22 (film, along c, 300 K, capacitance-voltage)."], "ground_state": {"method": "r²SCAN", "program": "our DFT code", "energy_above_hull_meV_per_atom": 157, "band_gap_eV": 4.26, "magnetic_order": "none"}, "notes_on_the_results": {"notes": ["A second learned potential, PET-MAD, gives its own expansion, likewise of a structure that it relaxed, which moves the gap by −53 meV at 0 K and −63 meV at 300 K, with a slope of −0.079 meV/K.", "Halving that mesh moves the shifts at 0 and 300 K by 7 and 0 meV, and the slope by 0.02 meV/K.", "Another valley lies close to the valence edge, and may shift differently.", "In VASP's runs for the vibrations, the gap between the wave vectors of the ground state's edges is 4.27 eV before any shift."]}, "run_times": {"this_property": ["Our DFT code, r²SCAN single point, 8 runs (8 atoms): from 5 s (96 k-points) to 21 s (480 k-points) on 4 vCPUs, summing to 1.7 min.", "Our DFT code, r²SCAN DFPT permittivity and Born charges with their ground state (8 atoms, 96 k-points, further k-points of its own for the field's response): 5 s on 16 vCPUs (AMD EPYC).", "The learned potential PET-OMAD, relaxation, and quasi-harmonic phonons in supercells (8-atom unit cell): 2.4 min on 4 vCPUs (Intel Xeon).", "Our DFT code, r²SCAN single point with band energies, 11 runs (8 atoms, 96 k-points): from 6 s (bands at 1 k-point) to 15 s (bands at 87 k-points) on 4 vCPUs, summing to 99 s.", "The learned potential PET-MAD, relaxation, and quasi-harmonic phonons in supercells (8-atom unit cell): 4.7 min on 4 vCPUs (AMD EPYC)."]}}